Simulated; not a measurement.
{"material": "Pm-3m TmIn₃(100) on I4/mcm Cr₅B₃(112)", "family": "joints between two conductors", "design": {"substrate": "Cr5B3", "film": "TmIn3", "fit": 1}, "method": "One abrupt interface between two stoichiometric slabs in vacuum, at 0 K, with the film strained to the substrate. Indices are on the axes of each space group's standard setting. Each crystal was relaxed beforehand in r²SCAN+rVV10 in VASP. The learned potential PET-MAD ranked its faces and endings, and with D3 chose the arrangement, and but for magnetic metals and some other magnets set the film's thinning and inner displacements and each slab's far face, which DFT holds as they are. r²SCAN+rVV10 in our DFT code (PAW, 480 eV, dipole correction) relaxed up to 6 Å on each side of the interface, and the same atoms of each slab alone, for up to three pairs of endings. The values are those of the pair with the highest work of separation less the cost of its two cuts, which is the potential's less what the bare slabs gain in DFT.", "check_against_measurements": {"summary": "The works were compared with published values for 30 pairs. The 6 pairs of solid elements, whose values rest on estimated surface energies, were 0.27 J/m² off (root mean square), but the 24 of a metal on a carbide, nitride or boride, mostly measured as liquid drops and then raised by 28% (the median by which the solid metals' calculated surface energies exceed their liquids' measured surface tensions), were 1.3 J/m² too high on average, and their differences hardly beat predicting none (1.15 against 1.26 J/m²). The work functions of 41 faces, nearly all of elements, were 0.31 eV off, and 0.11 eV too low on average. Works between other compounds, and the distance, are unchecked. About a fifth of the library was added after this comparison: most of its magnets, ordered alloys and semimetals, every crystal of over 24 atoms, and those with Pr, Nd or a noble gas.", "properties": {"work of separation": {"bar": "missed, with an error in a change of 1.18 J/m², against a bar of 0.45 and 1.44 for predicting no change", "least_change_taken_as_resolved": "1.45 J/m²"}, "contact potential": {"bar": "missed, with an error in a change of 0.41 eV, against a bar of 0.30 and 0.82 for predicting no change", "least_change_taken_as_resolved": "0.45 eV"}}}, "known_limit": "Where our DFT code holds a lanthanide's 4f shell in the core, it uses pslibrary's PAW files with an added f projector. That projector was set by agreement with VASP, so a repeat in VASP isn't wholly independent.", "warnings": ["The 4f electrons of Tm are held in the core, as for a trivalent atom, by pslibrary's PAW files with an added f projector that was set by agreement with VASP.", "Nothing tests how far the two crystals would react in time, or whether this interface could be grown. Other faces, endings or oxygen contents can give very different values."], "substrate": {"formula": "Cr5B3", "space_group": "I4/mcm", "lattice_lengths_A": [5.404, 5.404, 9.836], "face": "(112)", "cells_in_the_ending": 1, "outer_planes_before_relaxing": "Cr₂B, Cr at 0.4 Å, Cr₂ at 0.8 Å, Cr₃ at 1.3 Å", "on_the_relaxed_bare_face": "each element's outermost atom lies at a depth of 0.0 Å for B and 0.4 Å for Cr", "bare_work_function_eV": 5.02}, "film": {"formula": "TmIn3", "space_group": "Pm-3m", "lattice_lengths_A": [4.554, 4.554, 4.554], "face": "(100)", "cells_in_the_ending": 1, "outer_planes_before_relaxing": "TmIn, In₂ at 2.3 Å", "on_the_relaxed_bare_face": "each element's outermost atom lies at a depth of 0.0 Å for In and 0.2 Å for Tm", "note": "The lattice lengths are the unstrained crystal's, and the bare levels the strained film's.", "bare_work_function_eV": 3.65}, "fit": "7 cells of TmIn₃(100) on 3 of Cr₅B₃(112), with [021] along [1-31], in 142.8 Å² and 276 atoms; the film is strained by +1.6% and −3.2% in the plane and +0.9% along its normal", "values": {"work_of_separation_J_per_m2": 3.2, "shortest_distance_across_A": 2.4, "contact_potential_eV": -1.37}, "standard_errors": {}, "definitions": {"work_of_separation_J_per_m2": "The energy to part the interface into two relaxed slabs, with the film still strained.", "shortest_distance_across_A": "The shortest distance between an atom of the substrate and one of the film.", "contact_potential_eV": "The film's work function less the substrate's, on the bare faces that join."}, "search": ["the learned potential PET-MAD, with D3's dispersion, relaxed 48 placings of 6 pairs of endings, and has a work of separation of 3.14 J/m² for this one", "Cr₅B₃ ends, before relaxing and in one cell of its face, in Cr₂B, Cr at 0.4 Å, Cr₂ at 0.8 Å, Cr₃ at 1.3 Å", "TmIn₃ ends, before relaxing and in one cell of its face, in TmIn, In₂ at 2.3 Å", "the potential has no spin, and was given Y in place of Tm"], "other_endings": ["in the same DFT with TmIn₃ ending in In₂, TmIn at 2.3 Å, which ranks 0.25 J/m² behind: contact potential −0.72 eV and work of separation 2.96 J/m², with a bare work function of 4.30 eV for TmIn₃ and In–B nearest across (its joined cell's furthest atom, of In, moved 0.75 Å)", "in the same DFT with Cr₅B₃ ending in CrB₄, Cr at 0.3 Å, Cr₂B at 1.0 Å, Cr at 1.3 Å, which ranks 0.51 J/m² behind: contact potential −1.57 eV and work of separation 2.69 J/m², with a bare work function of 5.23 eV for Cr₅B₃ and In–B nearest across (its joined cell's furthest atom, of In, moved 0.62 Å)"], "bonding": "shortest distance across 2.40 Å (In–B, the film's atom first); contacts within 1.17 times their covalent radii and 0.7 Å of both atoms' shortest: In–B 1.4 per nm² at 2.40–2.54 Å, Tm–B 4.2 per nm² at 2.47–3.07 Å, In–Cr 14.7 per nm² at 2.64–3.14 Å, Tm–Cr 15.4 per nm² at 2.67–3.45 Å", "structure": {"cell_A": [[6.228, 7.643, 0.0], [-12.456, 7.643, 0.0], [0.0, 0.0, 38.4]], "symbols": "Cr B B B B Cr B Cr Cr Cr Cr Cr Cr Cr Cr B Cr B B B B Cr B Cr Cr Cr Cr Cr Cr Cr Cr B Cr B B B B Cr B Cr Cr Cr Cr Cr Cr Cr Cr B Cr B B B B Cr B Cr Cr Cr Cr Cr Cr Cr Cr B Cr B B B B Cr B Cr Cr Cr Cr Cr Cr Cr Cr B Cr B B B B Cr B Cr Cr Cr Cr Cr Cr Cr Cr B Cr B B B B Cr B Cr Cr Cr Cr Cr Cr Cr Cr B Cr B B B B Cr B Cr Cr Cr Cr Cr Cr Cr Cr B Cr B B B B Cr B Cr Cr Cr Cr Cr Cr Cr Cr B Cr B B B B Cr B Cr Cr Cr Cr Cr Cr Cr Cr B Cr B B B B Cr B Cr Cr Cr Cr Cr Cr Cr Cr B Cr B B B B Cr B Cr Cr Cr Cr Cr Cr Cr Cr B In In Tm In In In Tm In In In Tm In In In Tm In In In Tm In In In Tm In In In Tm In In In Tm In In In Tm In In In Tm In In In Tm In In In Tm In In In Tm In In In Tm In In In Tm In In In Tm In In In Tm In In In Tm In In In Tm In In In Tm In In In Tm In", "substrate_atoms": 192, "positions_from_the_learned_potential_A": [[-3.87, 9.56, 6.8], [-5.04, 7.74, 6.94], [-5.04, 11.37, 6.95], [-1.96, 8.72, 6.7], [-1.96, 10.39, 6.7], [0.01, 9.56, 6.99], [-7.65, 5.73, 7.42], [-9.28, 7.07, 7.55], [-3.05, 12.04, 7.55], [-5.39, 13.38, 7.78], [-0.74, 11.5, 8.04], [-0.74, 7.61, 8.03], [-2.29, 9.55, 8.68], [-4.66, 8.27, 8.94], [-4.66, 10.84, 8.94], [-0.18, 9.55, 9.04], [-7.79, 5.73, 9.57], [-2.71, 11.48, 9.7], [-2.71, 7.63, 9.7], [-5.85, 12.47, 9.69], [-5.85, 14.28, 9.69], [-3.88, 13.38, 9.85], [-5.31, 9.55, 10.47], [-0.77, 10.89, 10.58], [-0.76, 8.22, 10.58], [-3.15, 9.55, 10.83], [-4.69, 7.64, 11.24], [-4.69, 11.47, 11.24], [-6.19, 13.38, 11.63], [-2.38, 12.06, 11.84], [-8.61, 7.04, 11.84], [-4.07, 13.38, 12.02], [-5.46, 9.55, 12.58], [-0.4, 7.64, 12.73], [-0.4, 11.46, 12.73], [-3.52, 8.65, 12.73], [-3.52, 10.46, 12.73], [-1.58, 9.55, 12.88], [-9.2, 5.73, 13.42], [-10.9, 7.04, 13.6], [-4.67, 12.06, 13.61], [-7.08, 5.73, 13.8], [-2.36, 11.46, 14.24], [-2.35, 7.65, 14.25], [-3.87, 9.56, 14.65], [-0.06, 8.25, 14.87], [-0.06, 10.85, 14.86], [-1.74, 9.55, 15.06], [-3.14, 13.38, 15.54], [-4.31, 11.45, 15.74], [-4.28, 7.65, 15.7], [-7.43, 4.84, 15.72], [-7.44, 6.64, 15.7], [-5.5, 13.36, 15.87], [-0.64, 9.56, 16.56], [-2.31, 10.89, 16.62], [-2.32, 8.22, 16.66], [-4.79, 9.54, 16.8], [-6.11, 7.59, 17.1], [-6.13, 11.43, 17.29], [-7.76, 5.79, 17.58], [-3.81, 12.22, 17.73], [-10.22, 6.98, 17.72], [-5.64, 13.37, 17.97], [-10.1, 9.56, 6.8], [-11.27, 7.74, 6.94], [1.19, 3.73, 6.95], [-8.19, 8.72, 6.7], [-8.19, 10.39, 6.7], [-6.22, 9.56, 6.99], [-7.65, 13.38, 7.42], [3.17, 7.07, 7.55], [3.17, 4.39, 7.55], [0.84, 5.73, 7.78], [-6.97, 11.5, 8.04], [-6.97, 7.61, 8.03], [-8.52, 9.55, 8.68], [-10.89, 8.27, 8.94], [1.57, 3.2, 8.94], [-6.4, 9.55, 9.04], [4.67, 5.73, 9.57], [-8.93, 11.48, 9.7], [-8.93, 7.63, 9.7], [0.38, 4.83, 9.69], [0.38, 6.63, 9.69], [2.34, 5.73, 9.85], [0.92, 1.91, 10.47], [-6.99, 10.89, 10.58], [-6.99, 8.22, 10.58], [-9.38, 9.55, 10.83], [-10.92, 7.64, 11.24], [1.54, 3.83, 11.24], [0.03, 5.73, 11.63], [-8.61, 12.06, 11.84], [3.85, 7.04, 11.84], [2.16, 5.73, 12.02], [0.77, 1.91, 12.58], [-6.63, 7.64, 12.73], [-6.63, 11.46, 12.73], [-9.75, 8.65, 12.73], [-9.75, 10.46, 12.73], [-7.81, 9.56, 12.88], [3.25, 5.73, 13.44], [1.56, 7.04, 13.6], [1.56, 4.42, 13.61], [-7.08, 13.37, 13.83], [-8.58, 11.46, 14.25], [-8.59, 7.65, 14.23], [-10.11, 9.56, 14.64], [-6.28, 8.27, 14.86], [-6.28, 10.84, 14.9], [-7.97, 9.55, 15.06], [3.09, 5.72, 15.58], [1.9, 3.83, 15.74], [-10.55, 7.64, 15.71], [-7.42, 12.46, 15.79], [5.04, 6.63, 15.76], [0.73, 5.73, 15.91], [-6.92, 9.53, 16.63], [-8.61, 10.87, 16.62], [-8.61, 8.22, 16.64], [1.46, 1.91, 16.76], [-12.41, 7.68, 17.27], [0.07, 3.82, 17.27], [4.65, 5.74, 17.66], [2.27, 4.49, 17.76], [2.27, 7.08, 17.68], [0.59, 5.82, 18.14], [2.36, 9.56, 6.8], [1.19, 7.74, 6.94], [-5.04, 3.73, 6.95], [4.27, 8.72, 6.7], [-1.96, 2.75, 6.7], [0.01, 1.91, 6.99], [-1.42, 5.73, 7.42], [-3.05, 7.07, 7.55], [-3.05, 4.39, 7.55], [-5.39, 5.73, 7.78], [-0.74, 3.86, 8.04], [5.49, 7.61, 8.03], [-2.29, 1.91, 8.68], [1.57, 8.27, 8.94], [-4.66, 3.2, 8.94], [-0.18, 1.91, 9.04], [-1.56, 5.73, 9.57], [-2.71, 3.83, 9.7], [3.52, 7.63, 9.7], [-5.85, 4.83, 9.69], [-5.85, 6.63, 9.69], [-3.88, 5.73, 9.85], [0.92, 9.55, 10.47], [-0.77, 3.25, 10.58], [-0.76, 0.58, 10.58], [3.08, 9.55, 10.83], [1.54, 7.64, 11.24], [-4.69, 3.83, 11.24], [-6.19, 5.73, 11.63], [-2.38, 4.42, 11.84], [-2.38, 7.04, 11.84], [-4.07, 5.73, 12.02], [0.77, 9.55, 12.58], [5.83, 7.64, 12.73], [-0.4, 3.82, 12.73], [2.71, 8.65, 12.73], [-3.52, 2.81, 12.73], [-1.58, 1.91, 12.87], [-2.97, 5.74, 13.43], [-4.67, 7.04, 13.6], [-4.66, 4.43, 13.59], [-0.85, 5.74, 13.83], [-2.35, 3.83, 14.22], [3.88, 7.64, 14.23], [2.35, 9.55, 14.63], [-0.06, 0.61, 14.88], [-0.05, 3.2, 14.88], [-1.73, 1.91, 15.03], [-3.14, 5.74, 15.55], [-4.31, 3.83, 15.66], [1.9, 7.64, 15.69], [-1.18, 4.83, 15.74], [-1.2, 6.62, 15.78], [-5.5, 5.73, 15.86], [-0.73, 1.93, 16.62], [-2.39, 3.26, 16.51], [3.86, 8.22, 16.54], [1.55, 9.57, 16.79], [0.05, 7.65, 17.23], [-6.14, 3.85, 17.14], [-1.58, 5.6, 17.62], [-4.01, 4.46, 17.68], [-3.94, 6.96, 17.73], [-5.71, 5.75, 18.13], [-8.28, 8.72, 31.69], [-6.49, 5.99, 31.7], [-6.05, 8.17, 29.19], [-8.72, 6.54, 29.32], [-8.28, 8.72, 26.9], [-6.5, 5.99, 26.9], [-6.06, 8.12, 24.62], [-8.73, 6.53, 24.54], [-8.33, 8.77, 22.16], [-6.49, 6.05, 22.19], [-6.2, 8.31, 19.7], [-8.88, 6.5, 20.01], [-0.27, 2.16, 31.69], [-10.94, 7.08, 31.7], [-10.5, 9.26, 29.19], [5.51, 7.63, 29.32], [-0.27, 2.17, 26.9], [-10.95, 7.08, 26.9], [-10.52, 9.25, 24.58], [5.49, 7.63, 24.56], [-0.29, 2.14, 22.13], [-10.98, 7.11, 22.25], [-10.52, 9.37, 19.62], [5.69, 7.33, 19.91], [-4.72, 3.26, 31.69], [3.29, 8.17, 31.7], [-2.49, 2.71, 29.19], [1.07, 8.72, 29.32], [-4.72, 3.26, 26.9], [3.29, 8.18, 26.9], [-2.49, 2.74, 24.58], [1.07, 8.76, 24.58], [-4.65, 3.25, 22.1], [3.29, 8.34, 22.19], [-2.09, 2.26, 19.07], [1.16, 9.05, 19.5], [-2.94, 11.99, 31.69], [-1.16, 9.26, 31.7], [-0.71, 11.45, 29.19], [-3.38, 9.81, 29.32], [-2.94, 12.0, 26.9], [-1.16, 9.27, 26.9], [-0.68, 11.47, 24.57], [-3.38, 9.82, 24.62], [-2.9, 11.98, 22.33], [-1.17, 9.35, 22.22], [-0.84, 11.55, 19.84], [-3.31, 9.66, 19.04], [-7.39, 13.08, 31.69], [-5.6, 10.35, 31.7], [-5.16, 12.54, 29.19], [-7.83, 10.9, 29.32], [-7.39, 13.09, 26.9], [-5.61, 10.36, 26.9], [-5.17, 12.53, 24.58], [-7.84, 10.86, 24.61], [-7.4, 13.01, 22.33], [-5.59, 10.19, 22.35], [-5.22, 12.23, 20.19], [-8.01, 11.11, 19.35], [0.62, 6.53, 31.69], [2.4, 3.8, 31.7], [2.84, 5.99, 29.19], [0.18, 4.35, 29.32], [0.62, 6.54, 26.9], [2.4, 3.81, 26.9], [2.84, 6.01, 24.56], [0.19, 4.35, 24.55], [0.59, 6.62, 22.33], [2.39, 3.74, 22.28], [2.79, 6.05, 20.21], [0.12, 4.34, 19.99], [-3.83, 7.62, 31.69], [-2.05, 4.9, 31.7], [-1.6, 7.08, 29.19], [-4.27, 5.44, 29.32], [-3.83, 7.63, 26.9], [-2.05, 4.9, 26.9], [-1.6, 7.11, 24.58], [-4.25, 5.46, 24.53], [-3.82, 7.7, 22.21], [-1.99, 4.86, 22.23], [-1.42, 7.27, 19.92], [-4.03, 5.52, 20.13]], "relaxed_positions_A": [[-3.87, 9.56, 6.8], [-5.04, 7.74, 6.94], [-5.04, 11.37, 6.95], [-1.96, 8.72, 6.7], [-1.96, 10.39, 6.7], [0.01, 9.56, 6.99], [-7.65, 5.73, 7.42], [-9.28, 7.07, 7.55], [-3.05, 12.04, 7.55], [-5.39, 13.38, 7.78], [-0.74, 11.5, 8.04], [-0.74, 7.61, 8.03], [-2.29, 9.55, 8.68], [-4.66, 8.27, 8.94], [-4.66, 10.84, 8.94], [-0.18, 9.55, 9.04], [-7.79, 5.73, 9.57], [-2.71, 11.48, 9.7], [-2.71, 7.63, 9.7], [-5.85, 12.47, 9.69], [-5.85, 14.28, 9.69], [-3.88, 13.38, 9.85], [-5.31, 9.55, 10.47], [-0.77, 10.89, 10.58], [-0.76, 8.22, 10.58], [-3.15, 9.55, 10.83], [-4.69, 7.64, 11.24], [-4.69, 11.47, 11.24], [-6.19, 13.38, 11.63], [-2.38, 12.06, 11.84], [-8.61, 7.04, 11.84], [-4.07, 13.38, 12.02], [-5.46, 9.55, 12.58], [-0.4, 7.64, 12.73], [-0.4, 11.46, 12.73], [-3.52, 8.65, 12.73], [-3.52, 10.46, 12.73], [-1.58, 9.55, 12.9], [-9.19, 5.73, 13.43], [-10.89, 7.04, 13.6], [-4.66, 12.06, 13.62], [-7.07, 5.73, 13.82], [-2.34, 11.46, 14.25], [-2.33, 7.64, 14.25], [-3.85, 9.57, 14.65], [-0.05, 8.25, 14.9], [-0.05, 10.85, 14.87], [-1.72, 9.55, 15.09], [-3.12, 13.38, 15.55], [-4.3, 11.46, 15.75], [-4.26, 7.66, 15.73], [-7.4, 4.84, 15.75], [-7.42, 6.64, 15.72], [-5.49, 13.36, 15.88], [-0.62, 9.56, 16.63], [-2.28, 10.9, 16.63], [-2.29, 8.21, 16.67], [-4.78, 9.56, 16.8], [-6.1, 7.58, 17.11], [-6.12, 11.43, 17.32], [-7.76, 5.8, 17.59], [-3.8, 12.2, 17.77], [-10.18, 6.97, 17.71], [-5.63, 13.38, 17.98], [-10.1, 9.56, 6.8], [-11.27, 7.74, 6.94], [1.19, 3.73, 6.95], [-8.19, 8.72, 6.7], [-8.19, 10.39, 6.7], [-6.22, 9.56, 6.99], [-7.65, 13.38, 7.42], [3.17, 7.07, 7.55], [3.17, 4.39, 7.55], [0.84, 5.73, 7.78], [-6.97, 11.5, 8.04], [-6.97, 7.61, 8.03], [-8.52, 9.55, 8.68], [-10.89, 8.27, 8.94], [1.57, 3.2, 8.94], [-6.4, 9.55, 9.04], [4.67, 5.73, 9.57], [-8.93, 11.48, 9.7], [-8.93, 7.63, 9.7], [0.38, 4.83, 9.69], [0.38, 6.63, 9.69], [2.34, 5.73, 9.85], [0.92, 1.91, 10.47], [-6.99, 10.89, 10.58], [-6.99, 8.22, 10.58], [-9.38, 9.55, 10.83], [-10.92, 7.64, 11.24], [1.54, 3.83, 11.24], [0.03, 5.73, 11.63], [-8.61, 12.06, 11.84], [3.85, 7.04, 11.84], [2.16, 5.73, 12.02], [0.77, 1.91, 12.58], [-6.63, 7.64, 12.73], [-6.63, 11.46, 12.73], [-9.75, 8.65, 12.73], [-9.75, 10.46, 12.73], [-7.81, 9.56, 12.89], [3.27, 5.73, 13.44], [1.57, 7.04, 13.61], [1.58, 4.42, 13.62], [-7.07, 13.36, 13.86], [-8.56, 11.46, 14.26], [-8.58, 7.65, 14.24], [-10.09, 9.56, 14.64], [-6.26, 8.27, 14.86], [-6.27, 10.86, 14.92], [-7.95, 9.55, 15.07], [3.11, 5.72, 15.58], [1.93, 3.83, 15.75], [-10.54, 7.63, 15.71], [-7.4, 12.46, 15.83], [5.07, 6.63, 15.81], [0.75, 5.73, 15.9], [-6.9, 9.53, 16.72], [-8.56, 10.86, 16.61], [-8.57, 8.23, 16.6], [1.47, 1.9, 16.76], [-12.37, 7.69, 17.31], [0.09, 3.82, 17.28], [4.63, 5.76, 17.7], [2.28, 4.49, 17.78], [2.29, 7.06, 17.71], [0.61, 5.81, 18.14], [2.36, 9.56, 6.8], [1.19, 7.74, 6.94], [-5.04, 3.73, 6.95], [4.27, 8.72, 6.7], [-1.96, 2.75, 6.7], [0.01, 1.91, 6.99], [-1.42, 5.73, 7.42], [-3.05, 7.07, 7.55], [-3.05, 4.39, 7.55], [-5.39, 5.73, 7.78], [-0.74, 3.86, 8.04], [5.49, 7.61, 8.03], [-2.29, 1.91, 8.68], [1.57, 8.27, 8.94], [-4.66, 3.2, 8.94], [-0.18, 1.91, 9.04], [-1.56, 5.73, 9.57], [-2.71, 3.83, 9.7], [3.52, 7.63, 9.7], [-5.85, 4.83, 9.69], [-5.85, 6.63, 9.69], [-3.88, 5.73, 9.85], [0.92, 9.55, 10.47], [-0.77, 3.25, 10.58], [-0.76, 0.58, 10.58], [3.08, 9.55, 10.83], [1.54, 7.64, 11.24], [-4.69, 3.83, 11.24], [-6.19, 5.73, 11.63], [-2.38, 4.42, 11.84], [-2.38, 7.04, 11.84], [-4.07, 5.73, 12.02], [0.77, 9.55, 12.58], [5.83, 7.64, 12.73], [-0.4, 3.82, 12.73], [2.71, 8.65, 12.73], [-3.52, 2.81, 12.73], [-1.58, 1.91, 12.88], [-2.96, 5.74, 13.43], [-4.66, 7.05, 13.61], [-4.65, 4.43, 13.6], [-0.84, 5.74, 13.84], [-2.33, 3.83, 14.22], [3.89, 7.63, 14.25], [2.36, 9.56, 14.63], [-0.04, 0.61, 14.89], [-0.03, 3.21, 14.88], [-1.71, 1.91, 15.04], [-3.12, 5.74, 15.57], [-4.3, 3.83, 15.69], [1.92, 7.64, 15.72], [-1.15, 4.82, 15.76], [-1.17, 6.63, 15.79], [-5.48, 5.74, 15.86], [-0.69, 1.93, 16.65], [-2.36, 3.25, 16.51], [3.9, 8.23, 16.53], [1.56, 9.57, 16.82], [0.06, 7.66, 17.28], [-6.1, 3.83, 17.16], [-1.54, 5.61, 17.61], [-3.94, 4.51, 17.7], [-3.94, 7.02, 17.8], [-5.68, 5.74, 18.14], [-8.3, 8.7, 31.51], [-6.51, 5.98, 31.52], [-6.07, 8.16, 29.01], [-8.74, 6.53, 29.14], [-8.3, 8.71, 26.72], [-6.52, 5.98, 26.72], [-6.08, 8.13, 24.48], [-8.75, 6.53, 24.41], [-8.34, 8.76, 22.06], [-6.51, 6.04, 22.13], [-6.26, 8.33, 19.67], [-8.87, 6.47, 19.97], [-0.29, 2.15, 31.51], [-10.96, 7.07, 31.52], [-10.52, 9.25, 29.01], [5.49, 7.62, 29.14], [-0.29, 2.16, 26.72], [-10.97, 7.07, 26.72], [-10.53, 9.24, 24.44], [5.48, 7.62, 24.43], [-0.32, 2.14, 22.07], [-11.0, 7.07, 22.17], [-10.57, 9.31, 19.64], [5.6, 7.32, 19.88], [-4.74, 3.25, 31.51], [3.27, 8.16, 31.52], [-2.51, 2.7, 29.01], [1.05, 8.71, 29.14], [-4.74, 3.25, 26.72], [3.27, 8.16, 26.72], [-2.51, 2.71, 24.45], [1.05, 8.74, 24.44], [-4.68, 3.22, 22.04], [3.3, 8.3, 22.08], [-2.07, 2.22, 19.02], [1.15, 8.95, 19.53], [-2.96, 11.98, 31.51], [-1.18, 9.25, 31.52], [-0.73, 11.44, 29.01], [-3.4, 9.8, 29.14], [-2.96, 11.99, 26.72], [-1.18, 9.26, 26.72], [-0.72, 11.44, 24.44], [-3.4, 9.8, 24.49], [-2.94, 11.97, 22.22], [-1.23, 9.34, 22.05], [-0.81, 11.56, 19.8], [-3.29, 9.68, 19.05], [-7.41, 13.07, 31.51], [-5.62, 10.34, 31.52], [-5.18, 12.53, 29.01], [-7.85, 10.89, 29.14], [-7.41, 13.08, 26.72], [-5.63, 10.35, 26.72], [-5.19, 12.51, 24.48], [-7.86, 10.86, 24.47], [-7.43, 12.99, 22.25], [-5.58, 10.18, 22.23], [-5.26, 12.26, 20.15], [-8.02, 11.1, 19.35], [0.6, 6.52, 31.51], [2.38, 3.79, 31.52], [2.82, 5.98, 29.01], [0.16, 4.34, 29.14], [0.6, 6.53, 26.72], [2.38, 3.8, 26.72], [2.82, 6.0, 24.45], [0.16, 4.34, 24.43], [0.56, 6.61, 22.22], [2.35, 3.75, 22.18], [2.75, 6.02, 20.17], [0.08, 4.31, 19.95], [-3.85, 7.61, 31.51], [-2.07, 4.88, 31.52], [-1.62, 7.07, 29.01], [-4.29, 5.43, 29.14], [-3.85, 7.62, 26.72], [-2.07, 4.89, 26.72], [-1.62, 7.11, 24.47], [-4.28, 5.44, 24.4], [-3.84, 7.68, 22.14], [-2.04, 4.87, 22.17], [-1.48, 7.19, 19.86], [-4.14, 5.52, 20.13]], "largest_force_eV_per_A": 0.063}, "run_times": ["structure search with the learned potential PET-MAD and D3 (276 atoms): 1,072 s on 16 vCPUs (AMD EPYC).", "r²SCAN+rVV10 relaxation of a slab in our DFT code, 7 runs (84 to 276 atoms): 66 to 2,288 s each on 16 vCPUs (AMD EPYC, Intel Xeon).", "r²SCAN+rVV10 single point of a slab in our DFT code, 7 runs (84 to 276 atoms): 41 to 1,622 s each on 16 vCPUs (AMD EPYC, Intel Xeon)."]}